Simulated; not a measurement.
{"formula": "Ca2SeS", "space_group": "P4/nmm", "property": "Bader charges", "method": {"name": "r²SCAN, with Bader's analysis of the density", "program": "our DFT code", "known_error": "In our tests on over 100 crystals, our DFT code's and VASP's mean charges of an element differed by 0.01 e in the median, and by about 0.3 e at most, in perchlorates, where our DFT code's match a calculation with all the electrons."}, "notes": ["A Bader charge is not an oxidation state: in a salt it's usually smaller, and in an alloy it also counts how the atoms share the space.", "Our own script averages the atoms' charges, and gives any maximum of the density on a bond between two like atoms of a non-metal or metalloid to those atoms.", "The remaining notes are on the crystal's structure and ground state.", "The gap in r²SCAN is typically 20 to 30% too narrow, by our tests."], "values": {"mean_charges_e": {"Ca": 1.51, "Se": -1.49, "S": -1.53}, "mean_basin_volumes_Å3": {"Ca": 13.6, "Se": 37.0, "S": 34.3}}, "structure": {"origin_choice": 2, "cell": {"a": 4.117, "c": 11.626}, "sites": [["Ca", "2c", 0.25, 0.25, 0.1198], ["Ca", "2c", 0.25, 0.25, 0.6309], ["Se", "2c", 0.25, 0.25, 0.3731], ["S", "2c", 0.25, 0.25, 0.8774]], "relaxed_in": "r²SCAN", "starting_structure": "a calculated one from the Open Quantum Materials Database"}, "ground_state": {"method": "r²SCAN", "program": "our DFT code", "energy_above_hull_meV_per_atom": 11, "magnetic_order": "none"}, "run_times": {"this_property": ["Our DFT code, r²SCAN single point with Bader charges (8 atoms, 196 k-points): 9 s on 4 vCPUs (AMD EPYC)."]}}